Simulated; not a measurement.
{"formula": "SrCo3O6", "space_group": "C2/m", "property": "magnetic ground state among collinear orders", "method": {"name": "r²SCAN+U (U = 2.3 eV on Co)", "program": "dft", "known_error": "On oxides and halides with a U in our tests, it told rightly whether a magnet has a net moment or is an antiferromagnet in 158 of 184, missed measured ordered moments by 0.3 μB on average, and gave an order to 10 of 11 that really have none. Its competing phases and elements may have used one too. Put on one zero, their energies agreed within 0.13 meV per atom in nine of ten, but about one magnetic run in fifty ended in another state."}, "notes": ["The moments are spins alone, and a site's is that within a sphere whose radius is about 0.4 of its atom's shortest bond.", "A label such as Co1 counts that element's sites, in the structure's order.", "In our tests on oxides, the gap in r²SCAN with a U missed measured ones by 0.5 eV on average, and was about as often too wide as too narrow.", "The nearest spins form triangles, whose three spins can't all be opposed. So a non-collinear order, which this search leaves out, may be lower."], "caution": "Some of these results are doubtful; see the notes after them.", "values": {"magnetic_order": "antiferromagnetic", "kind_of_order_is_decided_in_this_method": true, "net_moment_μB_per_formula_unit": 0.0, "site_moments_μB": {"Co1": [1.04, -1.04]}, "list_of_orders": [{"order": "the ground state's order (spins opposed in 2/3 of the Co1–Co1 pairs at 4.87 Å, none at 5.98 Å and all at 6.70 Å)", "energy_meV_per_magnetic_atom": -4.1}, {"order": "spins opposed in 2/3 of the Co1–Co1 pairs at 4.87 Å, all at 5.98 Å and none at 6.70 Å", "energy_meV_per_magnetic_atom": -4.1}, {"order": "spins opposed in 2/3 of the Co1–Co1 pairs at 4.87 Å, all at 5.98 Å and all at 6.70 Å", "energy_meV_per_magnetic_atom": -3.9}, {"order": "spins opposed in 2/3 of the Co1–Co1 pairs at 4.87 Å, none at 5.98 Å and none at 6.70 Å", "energy_meV_per_magnetic_atom": -3.9}, {"order": "parallel spins", "energy_meV_per_magnetic_atom": 0}]}, "structure": {"cell": {"a": 4.88, "b": 8.425, "c": 5.983, "beta": 104.58}, "sites": [["Sr", "2a", 0, 0, 0], ["Co", "2d", 0, 0.5, 0.5], ["Co", "4h", 0, 0.1675, 0.5], ["O", "4i", 0.2223, 0, 0.6682], ["O", "8j", 0.2179, 0.3355, 0.6702]], "relaxed_in": "r²SCAN+U (U = 2.3 eV on Co)", "starting_structure": "a calculated one, made by putting other elements into a structure from the Materials Project or the Crystallography Open Database and relaxing it with the learned potential PET-OMat"}, "ground_state": {"method": "r²SCAN+U", "program": "dft", "energy_above_hull_meV_per_atom": 0}, "notes_on_the_results": {"notes": ["By their coarse meshes of k-points, the list's energies can be several meV off.", "Spins are opposed in 2/3 of the Co1–Co1 pairs at 4.87 Å and in none at 5.98 Å. The spins form alternating (110) layers, 4.1 Å apart.", "This is the lowest state found from 12 collinear starts. The list's distances and energies, per magnetic atom, are from rougher runs with fewer k-points, on the structure relaxed from parallel spins. With the full k-points, and relaxed only where that promised a gain, this state lies 4.1 meV per magnetic atom below parallel spins. Relaxing this order promised next to no gain, so its structure is the one to which the parallel start relaxed. The list leaves out further states, from −0.1 up. The atoms that count as magnetic here are 1/3 of the Co.", "The electrons with a U may settle in several states, and this is the lowest that a search found in this cell. A run that starts from free atoms' orbitals, with high parallel spins, ends instead in a metal with moments of 2.9 μB. That lies 239 meV per atom above the lowest state that a search of the orbitals finds, with both on a starting guess that a learned potential had relaxed and DFT hadn't."]}}